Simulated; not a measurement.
{"formula": "CaBi2SnO8", "space_group": "Cmmm", "property": "lattice thermal conductivity", "of": {"temperature_K": 300}, "method": {"name": "the phonons' Boltzmann equation with three-phonon, four-phonon and isotope scattering but none by electrons, and wave-like tunnelling between branches, on forces from r²SCAN", "program": "The DFT code, phono3py 4.13 and FourPhonon 1.3, with our own scripts for the force constants", "known_error": "In our test of r²SCAN near 300 K on 44 crystals that are bonded in three dimensions, it lay typically 13% above single crystals' measured values and 50% above polycrystals', and one in ten was off by a factor of 2. None of those was a metal or a magnet, or held hydrogen."}, "notes": ["The conductivity is a mean over directions, for the perfect lattice as it is at 0 K, whether or not that survives to this temperature.", "The force constants were fitted to the forces in 118 randomly displaced supercells, without the long-range forces of Born charges, which need a gap.", "In r²SCAN the crystal has no gap, or one of under 0.1 eV. Heat that electrons carry, which is most of a good metal's, is left out, and so is their scattering of phonons. In our test, InAs, InSb and black phosphorus, whose calculated gaps are under 0.1 eV, came within 13% of their measured conductivities. Cu, TiC and θ-TaN came within 15% of the lattice's part in published calculations that have that scattering, but W was 4 times as high. Al was about 2 to 3.5 times as high as published even without it. TiN, HfN, TaC and NbC, which were checked for their high values, were 4 to 9 times as high as published lattice parts.", "The strongest bonds set the cubic forces' share, which says little of a loosely held atom.", "The carriers' medians are weighted by the heat that each mode carries, and that of the free path needn't be the product of the other two. These medians follow whichever modes still carry the heat, so more scattering can raise them.", "Branches are counted from the lowest at each wavevector.", "The phonons' mesh has 686 wavevectors, and a listed mode's share of the heat is that of all its equivalent wavevectors together. The modes nearest Γ also stand for the longer waves that the mesh misses, so their shares, and those of the lowest frequencies, depend on the mesh.", "Tunnelling between branches is in the conductivity, and is left out of the shares of the heat and of the medians.", "The crystal is taken as perfectly ordered, and any mixing of its elements on one kind of site, as in a solid solution, would usually lower the conductivity, and greatly if their masses differ widely.", "An element's sites are numbered in the order in which the structure lists them.", "The heat capacity and the diffusivity too are the vibrations' alone.", "The supercells' electrons are smeared by 0.2 eV, which weakens any anomaly that comes from the Fermi surface.", "Wavevectors q are in the reciprocal axes of the conventional cell.", "The vibrations are calculated without spin–orbit coupling, which can shift them with such heavy atoms.", "The remaining notes are on the crystal's structure and ground state.", "The ground state's two gaps alone don't show whether spin–orbit coupling has inverted the bands.", "The gap of an oxide of Zn, Cd, In or tetravalent Sn in r²SCAN is often half the real one."], "values": {"conductivity_W_per_m_K": 12, "conductivity_by_axis_W_per_m_K": {"a": 13, "b": 8.4, "c": 15}, "isotopically_pure_conductivity_W_per_m_K": 12, "conductivity_in_100_nm_grains_W_per_m_K": 7.0, "conductivity_by_axis_within_one_100_nm_grain_W_per_m_K": {"a": 7.1, "b": 5.4, "c": 8.4}, "frequency_below_which_heat_is_carried_in_100_nm_grains_cm-1": {"50%": 79, "90%": 204}, "percent_of_heat_by_the_lowest_three_branches_in_100_nm_grains": 59, "lattice_thermal_diffusivity_mm2_per_s": 4.9, "isochoric_heat_capacity_MJ_per_m3_K": 2.41, "heat_carriers": {"median_free_path_nm": 54, "median_speed_km_per_s": 3.0, "median_lifetime_ps": 17, "percent_of_heat_capacity_that_carries_half_the_heat": 1.2}, "frequency_below_which_heat_is_carried_cm-1": {"50%": 62, "90%": 154}, "percent_of_heat_by_frequency_cm-1": {"0 to 25": 11, "25 to 50": 23, "50 to 75": 30, "75 to 100": 14, "100 to 125": 6, "125 to 150": 4, "150 to 175": 3, "175 to 200": 2, "200 to 225": 1, "over 225": 5}, "percent_of_heat_by_branch": {"1": 25, "2": 26, "3": 22, "4": 6, "5": 4, "6": 3, "7 to 36": 14}, "modes_that_carry_the_most_heat": [{"branch": 3, "at": "q = (0, 0, 1/7)", "equivalent_wavevectors": 2, "frequency_cm-1": 46, "speed_km_per_s": 6.4, "lifetime_ps": 69, "percent_of_heat": 3.4}, {"branch": 3, "at": "q = (1/7, 1/7, 1/7)", "equivalent_wavevectors": 8, "frequency_cm-1": 66, "speed_km_per_s": 5.4, "lifetime_ps": 25, "percent_of_heat": 2.6}, {"branch": 2, "at": "q = (1/7, 0, 0)", "equivalent_wavevectors": 2, "frequency_cm-1": 24, "speed_km_per_s": 3.3, "lifetime_ps": 200, "percent_of_heat": 2.6}, {"branch": 2, "at": "q = (0, 0, 1/7)", "equivalent_wavevectors": 2, "frequency_cm-1": 25, "speed_km_per_s": 3.4, "lifetime_ps": 180, "percent_of_heat": 2.5}, {"branch": 3, "at": "q = (1/7, 1/7, 0)", "equivalent_wavevectors": 4, "frequency_cm-1": 50, "speed_km_per_s": 6.3, "lifetime_ps": 31, "percent_of_heat": 2.4}, {"branch": 1, "at": "q = (0, 1/7, 1/7)", "equivalent_wavevectors": 4, "frequency_cm-1": 28, "speed_km_per_s": 3.2, "lifetime_ps": 110, "percent_of_heat": 2.3}, {"branch": 3, "at": "q = (1/7, 0, 1/7)", "equivalent_wavevectors": 4, "frequency_cm-1": 63, "speed_km_per_s": 5.8, "lifetime_ps": 27, "percent_of_heat": 1.8}, {"branch": 2, "at": "q = (1/7, 0, 1/7)", "equivalent_wavevectors": 4, "frequency_cm-1": 38, "speed_km_per_s": 3.7, "lifetime_ps": 64, "percent_of_heat": 1.8}], "heat_capacity_weighted_anharmonic_linewidth_percent_of_frequency": 1.6, "cubic_forces_at_classical_thermal_displacements_percent_of_harmonic": 16, "four_phonon_percent_of_heat_carrying_phonons_scattering": 10, "tunnelling_percent_of_conductivity": 2}, "structure": {"cell": {"a": 6.79, "b": 7.122, "c": 6.729}, "sites": [["Ca", "2a", 0, 0, 0], ["Bi", "4l", 0, 0.5, 0.2515], ["Sn", "2d", 0, 0, 0.5], ["O", "4i", 0, 0.3181, 0], ["O", "4j", 0, 0.3016, 0.5], ["O", "8o", 0.1976, 0, 0.2716]], "relaxed_in": "r²SCAN", "starting_structure": "a calculated one from the Alexandria database"}, "ground_state": {"method": "r²SCAN", "program": "dft", "energy_above_hull_meV_per_atom": 71, "magnetic_order": "none"}, "notes_on_the_results": {"notes": ["The conductivity would be 14% higher without four-phonon scattering, and unchanged in the relaxation-time approximation.", "Our own correction for the longest sound waves, which phono3py's mesh samples poorly, gives 13% of the conductivity.", "The grains' walls are taken to scatter every phonon. The conductivity in grains includes 0.28 W/(m K) of tunnelling, which was calculated again with the walls' scattering added to the modes' widths. The values by axis within one grain include tunnelling.", "By the fitted force constants, the lowest optical mode at Γ is 66 cm⁻¹, with 100% of its kinetic energy on O (52% on O3 and 26% on O1); and the lowest mode of the waves that double the cell, at q = (1, 0, 1/2), is 44 cm⁻¹, moving the atoms mostly along b, with 81% of its kinetic energy on Bi and 11% on O. A mode can be low because its atoms are heavy, so these shares needn't show which atom is held most loosely.", "A separate calculation of its harmonic spectrum, by frozen waves, found no imaginary mode at its own wavevectors."]}, "run_times": {"this_property": ["Drawing of randomly displaced supercells: 2 s on 4 vCPUs (Intel Xeon).", "r²SCAN single point, 122 runs: from 8 s (48 atoms, 3×3×3 k-mesh) to 1.9 min (60 atoms, 60 k-points) on 16 vCPUs, summing to 62 min.", "phono3py and FourPhonon, phonon Boltzmann transport with three-phonon scattering and randomly sampled four-phonon processes, after a fit of force constants to given forces (12 atoms, 686 three-phonon q-points): 2.8 min on 16 vCPUs (Intel Xeon).", "Together these used 17 vCPU-hours."]}}